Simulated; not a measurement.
{"formula": "Pd4Ga3", "space_group": "R-3", "property": "plasma frequency and Fermi velocity", "method": {"name": "r²SCAN", "program": "The DFT code and BoltzTraP2 26.3.1", "known_error": "In our tests on 28 metals, its plasma frequencies missed the measured ones by 13% in the median and were mostly too high, most of all in the magnets Fe and FeSn, at 1.7 and 2.6 times the measured."}, "notes": ["BoltzTraP2 interpolated the bands from 586 irreducible k-points. The sums over the Fermi surface are at 300 K, without spin–orbit coupling. The plasma frequency is Drude's, unscreened. All electrons are taken to have one mean free path λ, which isn't calculated. Correlations that make electrons heavier are left out."], "structure": {"cell": {"a": 11.602, "c": 5.359}, "sites": [["Pd", "3a", 0, 0, 0], ["Pd", "3b", 0, 0, 0.5], ["Pd", "18f", 0.0223, 0.2329, 0.3124], ["Ga", "18f", 0.0226, 0.2165, 0.8038]], "relaxed_in": "r²SCAN", "starting_structure": "a calculated one from the Alexandria database"}, "values": {"plasma_frequency_eV": 3.95, "rms_fermi_velocity_1e5_m_per_s": 5.33, "resistivity_times_mean_free_path_1e-16_ohm_m2": 18.3, "lowest_plasma_frequency_eV": 3.6, "highest_plasma_frequency_eV": 4.11, "resistivity_times_mean_free_path_along_best_axis_1e-16_ohm_m2": 17.3, "resistivity_times_mean_free_path_along_worst_axis_1e-16_ohm_m2": 20.8}, "ground_state": {"method": "r²SCAN", "program": "dft", "energy_above_hull_meV_per_atom": 42, "magnetic_order": "none"}, "notes_on_the_results": {"notes": ["The plasma frequency is 4.11 eV in the ab plane and 3.60 along c, with a root mean square of 3.95. On their own k-mesh, these sums have 0.31 states per eV and atom at the Fermi level.", "The resistivity times λ is 17.3 × 10⁻¹⁶ Ω m² in the ab plane and 20.8 along c, with a harmonic mean of 18.3."]}, "run_times": {"this_property": ["r²SCAN single point with band energies, 5 runs (14 atoms, 256 k-points): from 12 s (bands at 78 k-points) to 32 s (bands at 586 k-points) on 16 vCPUs (AMD EPYC), summing to 2.1 min.", "BoltzTraP2, band interpolation and Boltzmann transport, 3 runs (14 atoms): from 5 s (6 bands, 78 irreducible k-points) to 8 s (7 bands, 192 irreducible k-points) on 4 vCPUs (AMD EPYC), summing to 18 s.", "Together these used 35 vCPU-minutes."]}}